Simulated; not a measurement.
{"material": "amorphous GeO₂", "defect": "W in place of Ge", "method": "These results are calculated by density functional theory, in the hybrid HSE06 unless a key names another functional. The film is modelled by 6 periodic cells, with no surface, which were chosen from 11 for a low energy and a wide gap. First the learned potential PET-MAD-S 1.6 quenched them from the melt at about 60 K/ps, with springs to keep hot anions from pairing. r²SCAN then aged each by keeping whichever of over 100 local disturbances lowered it, and r²SCAN+rVV10 relaxed it to zero stress. Plain r²SCAN then relaxed its atoms once more. Each site is a random Ge atom of a cell. The film only relaxes about the defect, and isn't melted or annealed with it, so an impurity that was there during growth may be bonded otherwise. Our plane-wave PAW DFT code relaxed each charge at fixed volume and spin, first in r²SCAN (500 eV) from distorted starts and from the neighbouring charges' structures, and then in HSE06 (450 eV) from the best of those, at the k-point (¼, ¼, ¼), with Γ too for the band edges. Spin–orbit coupling and zero-point motion are left out. Charged cells have Kumagai and Oba's correction, and vertical levels that of Gake et al., both in our own code, with the film's dielectric constants from perturbation theory in r²SCAN, at Γ in one to three of its cells.", "known_error": "In our tests, mostly on vacancies, H and main-group guests in oxides and nitrides, a site's thermodynamic level in HSE06 moved by 0.05 eV in VASP at the same structures (root mean square), by 0.2 in a cell four times as large, and by 0.2 with 60% more starts, which moved a mean of six sites by 0.1. Most hardly moved, and a few by 1 eV or more. Those starts moved HSE06's vertical levels by 0.4 eV, and formation energies in both HSE06 and r²SCAN by 0.2, apart from two sites in Si₃N₄. Where we compared them, HSE06's gaps of such cells lay from about 1.5 eV under measured ones (SiO₂ and AlN) to about 1 over (Nb₂O₅), so whether a level near an edge is in a real film's gap isn't settled.", "check_against_measurements": "In HSE06, eleven vertical levels in amorphous oxides were 0.9 eV from measured absorption, photoemission and detrapping energies (root mean square), which misses our bar of 0.6, though an absorption also has the attraction that these leave out. The error in a change was 1.2 eV, against 2.1 for predicting none. HSE06's thermodynamic levels in two silicate glasses failed against redox potentials in melts: under 80% of pairs were in order, and changes were worse than predicting none. A melt compensates each charge and these cells don't, and the errors follow the defect's charge, by about 1 eV for each unit.", "definitions": "A level is the Fermi level at which two relaxed charges are equal in energy, whatever barrier lies between them. A vertical level keeps the atoms of its first charge, and has no attraction between electron and hole. Each method's edges are its own highest filled and lowest empty levels of the same cell with nothing added. They can be tail states, and they and the film's own traps can lie on the miscoordinated atoms that a fast quench leaves. U is the level at which a charge gains an electron less that at which it loses one. It is given only at sites where every carrier is on or beside the defect, and the spin on the W changes in both steps with no bond between anions made or broken, so its mean needn't be the difference of the mean levels. A carrier counts as spread if under about half of it lies in a sphere of 15 atoms' volume. So small a cell can't hold a shallow, hydrogen-like state. A state with no unpaired electron is spin-restricted. Each method has its own state of each charge, which is the lowest that it found, except that one with a spread carrier has to be 0.7 eV lower to count, and one with a carrier trapped elsewhere 0.5 eV. Charges that weren't tried can be lower, as the film itself can trap further carriers. A bond is any contact within 0.45 Å of the covalent radii's sum that no third atom bridges at over 80°. Formation energies have the Fermi level at the method's own valence edge, and exchange atoms with bcc W and Ge. They leave out what the glass itself gained, where undoing the defect shows a gain. If the W held all the change, its formal valence would be the charge plus 4. An atom's spin or share is that in its Voronoi cell.", "charges_tried": ["+2", "+1", "0", "−1"], "site": "1 of 6", "place_angstrom": [6.57, 2.08, 7.36], "bonds_of_the_Ge_that_was_there_in_r2scan": "O at 1.73, O at 1.74, O at 1.76, O at 1.77 Å", "the_host_cells_atoms_by_number_of_bonds_in_r2scan": {"Ge": {"4": 36}, "O": {"2": 72}}, "structure_before_relaxing_made_from_the_r2scan_host": {"lattice_angstrom": [[11.444, -0.068, -0.373], [-0.068, 12.42, 0.459], [-0.373, 0.459, 12.699]], "positions_angstrom": {"Ge1": [3.76, 1.46, 8.54], "Ge2": [0.64, 10.19, 10.14], "Ge3": [9.76, 11.11, 5.65], "Ge4": [7.08, 12.01, 9.67], "Ge5": [5.91, 4.74, 8.58], "Ge6": [6.96, 0.12, 1.42], "Ge7": [3.32, 8.8, 7.38], "Ge8": [0.88, 7.41, 3.14], "Ge9": [10.49, 8.45, 7.55], "Ge10": [5.76, 1.45, 11.22], "Ge11": [6.03, 5.96, 5.7], "Ge12": [4.54, 4.21, 11.34], "Ge13": [0.27, 11.69, 3.42], "Ge14": [8.16, 3.76, 5.12], "Ge15": [1.44, 3.83, 12.11], "Ge16": [4.86, 7.42, 12.42], "Ge17": [2.68, 9.98, 2.54], "Ge18": [5.54, 9.24, 9.69], "Ge19": [11.09, 4.19, 6.23], "Ge20": [-0.17, 1.21, 6.78], "Ge21": [9.24, 10.26, 10.93], "Ge22": [9.39, 7.96, 2.38], "Ge23": [7.41, 10.18, 3.67], "Ge24": [11.04, 1.77, 0.88], "Ge25": [1.26, 6.89, 6.11], "Ge26": [7.54, 7.35, 8.1], "Ge27": [8.21, 2.91, 2.11], "Ge28": [0.89, 6.27, 0.23], "Ge29": [9.81, 11.58, 0.73], "Ge30": [2.2, 9.34, 12.5], "Ge31": [4.9, 8.51, 4.62], "Ge32": [7.41, 5.89, 1.35], "Ge33": [0.74, 2.91, 9.08], "Ge34": [9.13, 7.42, 12.09], "Ge35": [1.94, 11.64, 7.79], "O36": [2.0, 11.35, 3.38], "O37": [0.73, 11.54, 9.04], "O38": [10.75, 7.72, 3.42], "O39": [8.85, 8.56, 10.79], "O40": [8.56, 11.0, 12.35], "O41": [9.99, 7.98, 0.74], "O42": [-0.13, 2.69, 5.87], "O43": [2.2, 10.05, 10.9], "O44": [10.34, 1.03, 12.32], "O45": [4.0, 8.82, 8.98], "O46": [7.2, 0.84, 10.44], "O47": [-0.19, 7.68, 6.62], "O48": [9.27, 7.39, 8.2], "O49": [3.12, 3.36, 11.92], "O50": [4.82, 2.18, 7.36], "O51": [8.93, 3.19, 3.67], "O52": [0.53, 3.16, 10.78], "O53": [8.59, 9.48, 2.59], "O54": [8.43, 6.52, 2.62], "O55": [9.79, 12.65, 6.44], "O56": [5.65, 8.4, 11.22], "O57": [6.99, 0.42, 7.7], "O58": [0.75, 5.27, 5.72], "O59": [0.22, 4.37, 8.26], "O60": [11.0, 10.74, 1.7], "O61": [6.97, 1.68, 2.2], "O62": [11.59, 8.7, 8.89], "O63": [5.23, 5.09, 7.0], "O64": [6.9, 4.88, 4.66], "O65": [10.4, 6.26, 11.86], "O66": [4.81, 5.71, 12.12], "O67": [1.22, 12.79, 6.71], "O68": [9.61, 2.77, 1.06], "O69": [6.83, 8.86, 8.59], "O70": [6.88, 6.09, 9.13], "O71": [2.57, 7.23, 7.22], "O72": [4.83, 6.77, 4.71], "O73": [4.55, 9.16, 6.2], "O74": [8.69, -0.15, 1.33], "O75": [0.0, 0.98, 2.76], "O76": [1.9, 7.39, 4.55], "O77": [6.58, 8.83, 4.34], "O78": [4.05, 9.3, 3.34], "O79": [2.1, 10.03, 7.13], "O80": [0.99, 2.8, 0.84], "O81": [7.37, 2.39, 5.86], "O82": [7.71, 6.5, 12.42], "O83": [2.35, 2.47, 8.58], "O84": [0.73, 8.37, 12.38], "O85": [6.99, 3.35, 8.51], "O86": [9.37, 4.56, 6.12], "O87": [4.39, 1.25, 10.16], "O88": [9.79, 9.9, 6.9], "O89": [6.29, 11.24, 2.87], "O90": [8.56, 11.1, 9.56], "O91": [7.15, 7.08, 6.42], "O92": [11.1, 10.93, 4.53], "O93": [5.89, 3.14, 11.66], "O94": [1.48, 8.75, 2.23], "O95": [4.52, 4.48, 9.6], "O96": [3.01, 10.24, 0.84], "O97": [10.94, 10.61, 10.99], "O98": [3.29, 8.02, 12.79], "O99": [8.21, 11.12, 4.89], "O100": [0.92, 6.08, 1.99], "O101": [5.96, 0.07, 0.0], "O102": [3.44, 12.25, 8.41], "O103": [5.73, 10.94, 10.03], "O104": [7.15, 4.21, 1.62], "O105": [1.58, 5.57, 12.19], "O106": [-0.32, 1.65, 8.48], "O107": [6.05, 6.98, 1.27], "W108": [6.57, 2.08, 7.36]}}, "gap_in_hse06_ev": 5.41, "gap_in_r2scan_ev": 4.13, "levels": [{"charges": "+2/+1", "above_valence_edge_in_hse06_ev": 2.6, "below_conduction_edge_in_hse06_ev": 2.81, "above_valence_edge_in_r2scan_ev": 1.88}, {"charges": "+1/0", "above_valence_edge_in_hse06_ev": 3.52, "below_conduction_edge_in_hse06_ev": 1.89, "above_valence_edge_in_r2scan_ev": 2.55}, {"charges": "0/−1", "above_valence_edge_in_hse06_ev": 5.01, "below_conduction_edge_in_hse06_ev": 0.39, "above_valence_edge_in_r2scan_ev": 4.19}], "vertical_levels": [{"from_charge": "+2", "to_charge": "+1", "above_valence_edge_in_hse06_ev": 3.86, "below_conduction_edge_in_hse06_ev": 1.54}, {"from_charge": "+1", "to_charge": "+2", "above_valence_edge_in_hse06_ev": 0.94, "below_conduction_edge_in_hse06_ev": 4.47}, {"from_charge": "+1", "to_charge": "0", "above_valence_edge_in_hse06_ev": 5.44, "below_conduction_edge_in_hse06_ev": -0.03, "notes_on_hse06": ["Here it lies within the conduction band."]}, {"from_charge": "0", "to_charge": "+1", "above_valence_edge_in_hse06_ev": 1.09, "below_conduction_edge_in_hse06_ev": 4.31}, {"from_charge": "0", "to_charge": "−1", "above_valence_edge_in_hse06_ev": 6.15, "below_conduction_edge_in_hse06_ev": -0.74, "notes_on_hse06": ["Here it lies within the conduction band."]}, {"from_charge": "−1", "to_charge": "0", "above_valence_edge_in_hse06_ev": 3.52, "below_conduction_edge_in_hse06_ev": 1.89}], "u_by_charge_in_hse06_ev": {"+1": 0.92, "0": 1.5}, "states_in_hse06": [{"charge": "+2", "unpaired_electrons": 0, "lowest_of_the_charges_tried_at_fermi_levels": "below 2.60 eV", "formation_energy_in_r2scan_ev": -4.42, "correction_included_in_hse06_ev": 1.38, "bonds_of_the_added_W": "O at 1.76, O at 1.77, O at 1.82, O at 1.84, O at 2.22 Å", "other_minima": [{"uncorrected_energy_over_this_in_hse06_ev": 0.11, "unpaired_electrons": 0}], "unpaired_electrons_tried_in_either_method": [0], "starts": {"HSE06": 2, "r²SCAN": 7}, "largest_force_ev_per_angstrom": 0.048, "relaxed_positions_of_atoms_that_moved_over_0.15_angstrom": {"Ge1": [3.52, 1.34, 8.71], "Ge4": [7.03, 11.77, 9.52], "Ge5": [5.9, 4.91, 8.7], "Ge6": [7.07, 0.02, 1.29], "Ge10": [5.64, 1.42, 11.11], "O46": [6.78, 1.04, 9.72], "O50": [4.89, 2.05, 7.67], "O51": [8.67, 2.86, 3.73], "O57": [7.11, 0.21, 7.5], "O61": [6.87, 1.63, 1.88], "O63": [5.35, 5.0, 7.06], "O81": [7.31, 2.58, 6.18], "O85": [7.0, 3.43, 8.76], "O87": [4.11, 1.15, 10.32], "O89": [6.33, 11.17, 2.72], "O101": [6.39, -0.16, -0.34], "W108": [6.65, 1.98, 7.71]}}, {"charge": "+1", "unpaired_electrons": 1, "carriers": "on or beside the defect", "lowest_of_the_charges_tried_at_fermi_levels": "above 2.60 eV and below 3.52 eV", "formation_energy_in_r2scan_ev": -2.55, "correction_included_in_hse06_ev": 0.39, "bonds_of_the_added_W": "O at 1.81, O at 1.82, O at 1.84, O at 1.84 Å", "atoms_with_most_spin": [{"atom": "W108", "spin": 0.73}], "unpaired_electrons_tried_in_either_method": [1], "starts": {"HSE06": 2, "r²SCAN": 12}, "largest_force_ev_per_angstrom": 0.011, "relaxed_positions_of_atoms_that_moved_over_0.15_angstrom": {"Ge1": [3.62, 1.42, 8.67], "Ge5": [5.82, 4.87, 8.62], "Ge14": [8.34, 3.93, 5.0], "O42": [-0.28, 2.67, 5.92], "O46": [7.04, 0.9, 10.23], "O47": [-0.15, 7.42, 6.69], "O50": [4.82, 2.1, 7.54], "O57": [6.95, 0.28, 7.62], "O58": [1.01, 5.13, 5.8], "O81": [7.78, 2.59, 6.07], "O86": [9.54, 4.8, 5.9], "O87": [4.22, 1.19, 10.28], "O88": [9.89, 9.76, 6.79]}}, {"charge": "0", "unpaired_electrons": 0, "carriers": "on or beside the defect", "lowest_of_the_charges_tried_at_fermi_levels": "above 3.52 eV and below 5.01 eV", "formation_energy_in_r2scan_ev": 0.0, "bonds_of_the_added_W": "O at 1.68, O at 1.80, O at 1.88, O at 1.94, Ge at 2.66 Å", "unpaired_electrons_tried_in_either_method": [0, 2], "starts": {"HSE06": 1, "r²SCAN": 14}, "largest_force_ev_per_angstrom": 0.013, "relaxed_positions_of_atoms_that_moved_over_0.15_angstrom": {"Ge1": [3.69, 1.32, 8.9], "Ge4": [6.91, 11.84, 9.81], "Ge6": [6.93, 0.14, 1.59], "Ge10": [5.45, 1.27, 11.42], "Ge14": [8.27, 3.98, 5.17], "Ge18": [5.49, 9.05, 9.68], "O46": [6.87, 0.6, 10.64], "O50": [5.09, 2.19, 8.38], "O56": [5.62, 8.13, 11.15], "O57": [6.85, 0.4, 7.9], "O58": [0.91, 5.24, 5.72], "O61": [7.02, 1.67, 2.4], "O63": [5.08, 5.29, 7.02], "O66": [4.74, 5.57, 12.32], "O70": [7.0, 5.98, 9.02], "O81": [7.58, 2.76, 6.28], "O83": [2.35, 2.4, 8.74], "O85": [8.16, 2.62, 9.05], "O86": [9.53, 4.78, 6.06], "O87": [3.99, 0.84, 10.56], "O88": [10.06, 9.98, 6.96], "O89": [6.33, 11.26, 3.07], "O90": [8.44, 11.06, 9.64], "O93": [5.72, 2.99, 11.53], "O95": [4.55, 4.75, 9.64], "O99": [8.24, 10.96, 5.05], "O101": [5.77, 0.13, 0.31], "O103": [5.61, 10.74, 10.09], "W108": [6.97, 2.28, 7.91]}}, {"charge": "−1", "unpaired_electrons": 1, "carriers": "on or beside the defect", "lowest_of_the_charges_tried_at_fermi_levels": "above 5.01 eV", "formation_energy_in_r2scan_ev": 4.19, "correction_included_in_hse06_ev": 0.19, "bonds_of_the_added_W": "O at 1.68, O at 1.96, O at 1.97, O at 1.98, Ge at 2.63 Å", "atoms_with_most_spin": [{"atom": "W108", "spin": 0.78}], "unpaired_electrons_tried_in_either_method": [1, 3], "starts": {"HSE06": 2, "r²SCAN": 15}, "largest_force_ev_per_angstrom": 0.048, "relaxed_positions_of_atoms_that_moved_over_0.15_angstrom": {"Ge1": [3.63, 1.18, 9.09], "Ge2": [0.53, 10.1, 10.05], "Ge3": [9.91, 10.96, 5.68], "Ge4": [6.96, 12.22, 9.36], "Ge5": [5.6, 4.79, 8.35], "Ge6": [7.05, 0.25, 1.59], "Ge9": [10.44, 8.2, 7.55], "Ge10": [5.61, 1.32, 11.3], "Ge11": [5.99, 5.8, 5.61], "Ge14": [8.35, 3.65, 5.34], "Ge16": [4.9, 7.42, 12.23], "Ge18": [5.59, 9.27, 9.55], "Ge19": [11.16, 4.12, 6.36], "Ge20": [-0.16, 1.1, 6.94], "Ge21": [9.13, 10.46, 10.83], "Ge25": [1.29, 6.72, 6.16], "Ge26": [7.45, 7.23, 8.0], "Ge27": [8.31, 3.03, 2.24], "Ge31": [5.02, 8.4, 4.51], "Ge33": [0.69, 2.79, 9.28], "Ge34": [9.07, 7.58, 12.03], "O37": [0.62, 11.29, 8.8], "O39": [8.74, 8.75, 10.78], "O42": [-0.24, 2.59, 6.05], "O46": [7.0, 0.72, 10.45], "O47": [-0.24, 7.3, 6.71], "O48": [9.17, 7.25, 8.25], "O50": [5.06, 1.96, 8.55], "O51": [9.05, 3.37, 3.76], "O52": [0.42, 3.14, 10.95], "O54": [8.32, 6.62, 2.59], "O55": [9.93, 12.38, 6.65], "O57": [5.57, 1.12, 5.93], "O58": [0.99, 5.03, 5.91], "O59": [0.22, 4.23, 8.41], "O61": [7.12, 1.77, 2.42], "O62": [11.52, 8.54, 8.88], "O63": [4.85, 5.38, 6.87], "O64": [6.84, 4.47, 4.9], "O65": [10.33, 6.42, 11.77], "O66": [4.91, 5.71, 11.97], "O68": [9.69, 2.82, 1.18], "O69": [6.82, 8.8, 8.41], "O70": [6.63, 6.06, 9.01], "O72": [5.07, 6.66, 4.38], "O73": [4.63, 8.86, 6.13], "O76": [1.82, 7.24, 4.58], "O79": [2.31, 10.09, 6.92], "O80": [1.06, 2.83, 0.97], "O81": [8.13, 2.17, 6.22], "O83": [2.32, 2.31, 8.92], "O85": [6.72, 3.61, 7.75], "O86": [9.53, 4.69, 6.14], "O87": [4.01, 0.83, 10.76], "O88": [9.81, 9.59, 6.73], "O89": [6.35, 11.37, 3.03], "O90": [8.48, 11.29, 9.48], "O91": [7.18, 6.88, 6.31], "O92": [11.27, 10.9, 4.57], "O93": [5.76, 3.07, 11.44], "O95": [4.31, 4.57, 9.5], "O97": [10.86, 10.64, 10.85], "O98": [3.29, 7.96, 12.48], "O99": [8.38, 11.12, 4.89], "O101": [6.01, 0.23, 0.23], "O102": [3.35, 12.13, 8.64], "O103": [5.75, 10.96, 9.79], "O106": [-0.31, 1.5, 8.65], "W108": [6.48, 1.74, 7.2]}}]}